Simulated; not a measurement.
{"property": "migration barrier of a dopant or an impurity", "host": "Al2O3", "host_structure": "corundum", "guest": "In", "defect": "interstitial In", "charge": 1, "unpaired_electrons": 0, "choice_of_charge": "A rough first look in r²SCAN tried the charges +3 and +1. This one was taken as the lowest of those over part of the gap. It needn't be the stable one at a given Fermi level.", "definition": "The highest point of the lowest path that was found on which the guest can travel without end in at least one direction, counted from the defect's lowest form (a form is a relaxed local minimum), at a fixed charge and spin. As for diffusion in equilibrium, the path needn't pass through that form, though a guest that starts there has to get out of it first. The guest may take a host atom's site while that atom stays beside it (within 3.3 Å for the lowest form, unless the path has a lower one, and about 4.7 Å on the way, or 0.3 Å more in the larger cell). It leaves out the energy to form the defect, and any trapping at others.", "method": "Plane-wave PAW DFT in our DFT code, on the host's r²SCAN lattice, with the supercell fixed and all atoms free. Forms were relaxed from many starts and joined by climbing-image elastic bands, in r²SCAN at 420 eV, in 80 sites with one mean-value k-point. The search then went on from its low forms and hops in 270 sites with the Γ point. In all it took 210 relaxations and 194 bands in r²SCAN. r²SCAN's barrier is from single points on the deciding structures, at 520 eV with one mean-value k-point. HSE06's adds to each of those the change from r²SCAN to HSE06 in the 80-site cell, where both relaxed the forms and the bands. HSE06 had no search of its own. The barrier has no spin polarisation. Single points at 420 eV, with the searches' k-points, then tested the lowest form and the highest saddle against r²SCAN's triplet and, if that lay under 2.5 eV above, against a start with opposite spins. Warnings about magnetism can come from those. A charged cell has a uniform background, and no correction, which would nearly cancel in a barrier. There is no zero-point, thermal, spin–orbit or added dispersion term.", "known_errors": "Against measured barriers of interstitials, r²SCAN missed 13 in covalent semiconductors, mostly silicon, by 0.11 eV on average (at worst 0.75 too low); 5 of H, Li and He in TiO₂, SnO₂ and In₂O₃ by 0.42 eV on average (at worst 1.15 too low); and 10 loosely measured ones, most in nitrides, by 0.43 eV on average (at worst 1.15 too low). HSE06 did about as well. None was of a halogen or in HfO₂, ZrO₂ or Al₂O₃, and a measured barrier can include trapping or be along a harder direction. The search can miss a lower form or path. A second one, with other random starts and twice the effort, moved 3 of 97 barriers by over 0.1 eV. VASP, on the same structures, came within 0.02 eV of 18 r²SCAN barriers of closed-shell defects in hosts with a gap, on average, and 0.11 at worst.", "migration_barrier_eV": {"r2SCAN": 1.58, "HSE06": 1.55}, "r2SCAN_barrier_is_for_travel": "along [0 0 1]", "directions": {"about": "These are r²SCAN's as relaxed, and those by extent count from form A. Directions and planes are in the conventional cell, and stand for their equivalents, which together may span more dimensions than one path does. All but the lowest had a lighter search, and so are upper bounds.", "r2SCAN_barriers_by_extent_of_travel_eV": {"along [0 0 1]": 1.61, "in all three dimensions": 2.28}, "if_it_never_rests_on_a_host_site": {"r2SCAN_barrier_eV": 2.85, "from_a_form_whose_r2SCAN_energy_is_eV": 0.06, "which_is": "In between the sites. Nearest to the guest are 6 O at 2.20 to 2.21 Å, 1 Al at 2.24 Å and 1 Al at 2.57 Å."}}, "path": {"about": "Structures and energies here are r²SCAN's as relaxed, before the final single points, and energies count from form A. A letter stands for all of a form's copies by symmetry, and a hop may be taken either way. Up to five of the lowest forms are listed, with those on the path. Other atoms than those named may lie well off their sites.", "forms": {"A": {"r2SCAN_energy_eV": 0.0, "is": "In 0.5 Å from a site of Al, with a displaced Al atom 3.0 Å from it. Nearest to the guest are 5 O at 2.10 to 2.57 Å."}, "B": {"r2SCAN_energy_eV": 0.06, "is": "In between the sites. Nearest to the guest are 6 O at 2.20 to 2.21 Å, 1 Al at 2.24 Å and 1 Al at 2.57 Å."}, "C": {"r2SCAN_energy_eV": 0.29, "is": "In on a site of Al, with a displaced Al atom 3.1 Å from it. Nearest to the guest are 6 O at 2.09 to 2.35 Å and 1 Al at 2.56 Å."}, "D": {"r2SCAN_energy_eV": 0.59, "is": "In 0.4 Å from a site of Al, with a displaced Al atom 2.2 Å from it. Nearest to the guest are 4 O at 2.03 to 2.23 Å, 1 Al at 2.22 Å and 2 O at 2.48 to 2.49 Å."}, "E": {"r2SCAN_energy_eV": 0.76, "is": "In between the sites, with a displaced Al atom 2.8 Å from it. Nearest to the guest are 3 O at 2.03 Å and 1 Al at 2.37 Å."}, "F": {"r2SCAN_energy_eV": 1.42, "is": "In 0.7 Å from a site of Al, with a displaced Al atom 2.2 Å from it. Nearest to the guest are 1 O at 1.90 Å, 2 O at 2.15 to 2.18 Å and 1 Al at 2.20 Å."}}, "hops": [{"hop": 1, "between": ["A", "F"], "largest_moves": "Al by 1.6 Å and In by 0.7 Å", "r2SCAN_energies_along_it_eV": [0.0, 0.11, 0.32, 1.0, 1.5, 1.42]}, {"hop": 2, "between": ["F", "D"], "largest_moves": "Al by 1.9 Å and In by 0.6 Å", "r2SCAN_energies_along_it_eV": [1.42, 1.61, 1.47, 1.37, 1.27, 0.83, 0.59], "is_the_highest": true}, {"hop": 3, "between": ["E", "D"], "largest_moves": "In by 0.8 Å and O by 0.7 Å", "r2SCAN_energies_along_it_eV": [0.76, 0.96, 1.47, 0.77, 0.59]}, {"hop": 4, "between": ["E", "D"], "largest_moves": "Al by 1.5 Å, In by 1.3 Å and Al by 1.1 Å", "r2SCAN_energies_along_it_eV": [0.76, 0.8, 0.94, 1.37, 0.8, 0.59]}, {"hop": 5, "between": ["B", "A"], "largest_moves": "Al by 2.8 Å and In by 1.0 Å", "r2SCAN_energies_along_it_eV": [0.06, 0.29, 0.58, 0.69, 0.85, 0.48, 0.11, 0.0]}, {"hop": 6, "between": ["B", "B"], "largest_moves": "In by 0.8 Å", "r2SCAN_energies_along_it_eV": [0.06, 0.69, 1.2, 1.27, 0.79, 0.06]}], "a_sequence_of_hops_that_repeats": [1, 2, 3, 4, 2, 1, 5, 6, 5], "at_the_highest_saddle": "Nearest to the guest are 3 O at 1.93 to 2.11 Å and 1 Al at 2.20 Å."}, "r2SCAN_as_relaxed_by_sites_in_the_supercell_eV": {"80": 1.62, "270": 1.61, "80, for the larger cell's form and saddle": 1.62}, "structures": {"about": "The cells are the host's r²SCAN ones. The atoms are those within 4.5 Å of the guest, in Å from it, as r²SCAN relaxed them. The saddle needn't lie beside the lowest form.", "space_group": "R-3c (167)", "conventional_cell_ang": [[4.759, 0.0, 0.0], [-2.379, 4.121, 0.0], [0.0, 0.0, 12.995]], "supercell_ang": [[-7.138, -12.364, 0.0], [-7.138, 12.364, 0.0], [0.0, -8.242, -12.995]], "lowest_form": ["In 0.00 0.00 0.00", "O -1.12 1.74 -0.33", "O -0.87 -1.95 -0.35", "O 2.26 -0.06 -0.38", "O -1.44 -0.01 1.96", "O 0.91 1.28 2.03", "O 1.01 -1.46 1.95", "Al -2.32 1.35 1.06", "O -1.60 -0.15 -2.45", "Al 2.47 -1.41 0.79", "O 0.83 1.44 -2.47", "Al 2.43 1.41 1.06", "Al 0.07 2.77 -1.17", "Al -2.39 -1.45 -1.17", "Al 0.01 -2.85 1.04", "O -3.03 0.07 -0.30", "O 0.98 -1.48 -2.54", "O 1.74 2.56 -0.30", "Al 0.06 0.01 3.11", "Al -2.36 1.41 -1.63", "O 1.68 -2.71 -0.27", "Al 2.50 -1.44 -1.55", "Al 2.53 1.34 -1.65", "Al 0.05 -0.04 -3.31", "Al -0.04 -2.86 -1.70", "O -1.59 2.85 1.90", "O 3.31 -0.13 1.87", "O -1.59 -2.93 1.89", "Al -2.31 -1.41 2.72", "Al 0.08 2.73 2.73", "O -1.39 2.73 -2.54", "O -1.63 -2.72 -2.56", "O 3.20 -0.15 -2.63", "O -3.20 2.66 -0.27", "Al 2.46 -1.44 3.11", "O -0.59 -4.20 -0.28", "O 4.01 1.41 -0.28", "O -0.65 4.26 -0.32", "O -0.81 -1.42 4.01", "O -3.28 -2.83 -0.32", "O -0.65 1.46 4.05", "O 4.10 -1.56 -0.26", "O 1.71 -0.17 4.14"], "highest_saddle": ["In 0.00 0.00 0.00", "O 0.58 1.58 0.94", "O 1.16 -0.63 -1.58", "O -1.16 0.93 -1.50", "Al -1.05 -1.75 0.82", "Al -0.47 2.48 -0.52", "O -1.33 -1.92 -1.30", "O 0.56 -2.44 0.93", "O 2.55 -0.67 0.81", "O -2.51 -0.77 0.86", "Al -0.47 -0.53 -2.69", "Al 2.01 0.90 1.78", "Al 1.95 -2.01 -0.54", "O 1.19 2.34 -1.36", "O -1.90 2.22 0.80", "Al 1.97 0.86 -2.28", "O 1.17 -0.44 2.97", "Al -0.45 2.29 2.23", "O -1.39 0.83 2.94", "Al -2.87 0.86 1.66", "Al 1.91 -1.98 2.17", "Al -3.05 -1.91 -0.63", "O -1.22 -1.99 2.82", "O 0.47 0.83 -3.55", "Al -2.86 0.88 -2.21", "O 2.91 2.25 0.86", "O 0.21 3.74 0.73", "O 3.56 0.72 -1.34", "Al -0.48 -0.54 3.81", "O 1.16 -3.45 -1.34", "O -2.05 -3.25 0.89", "O 1.19 2.12 3.13", "Al -0.51 -3.32 -2.18", "O 0.22 -2.05 -3.50", "Al 1.92 3.59 0.01", "O -3.83 -0.50 -1.37", "O -2.13 -0.43 -3.49", "Al -0.32 -3.68 1.88", "O -1.45 3.68 -1.38", "O 3.58 -1.82 -1.34", "Al -3.09 -1.92 2.23", "O 2.72 -3.23 0.81", "Al 4.27 -0.54 -0.02", "O -3.59 2.33 -1.34", "O 2.69 -0.42 -3.58"]}, "warnings_in_any_run_including_those_set_aside": {"cutoff_below_recommended": "The cutoff of 420 eV is below the recommended 500 eV.", "barrier_in_doubt": "The path is highest at an end point, so it has no barrier, to the accuracy of force_tolerance.", "neb_end_point": "The last end point is at least 1.330 eV higher than another geometry on the same side of the energy maximum, so the barrier from this end point is underestimated.", "lost_moment": "An atom or the cell lost its initial magnetic moment."}, "run_times": ["a first look at one charge, with several r²SCAN relaxations side by side, in our DFT code (81 atoms): 100 s on 16 vCPUs (AMD EPYC).", "a stretch of the search, which is many r²SCAN relaxations and elastic bands, in our DFT code, 4 runs (81 to 271 atoms): 1,712 to 6,478 s each on 16 vCPUs (AMD EPYC).", "r²SCAN single point, in our DFT code, 2 runs (81 atoms): 11 to 12 s each on 16 vCPUs (AMD EPYC).", "r²SCAN single point, at the higher cutoff and on the finer mesh, in our DFT code, 5 runs (271 atoms): 29 to 54 s each on 16 vCPUs (AMD EPYC).", "relaxations in r²SCAN and then in HSE06, in our DFT code, 2 runs (81 atoms): 45 to 46 s each on 16 vCPUs (AMD EPYC).", "elastic bands in r²SCAN and then in HSE06, with their ends' relaxations, in our DFT code, 3 runs (81 atoms): 194 to 315 s each on 16 vCPUs (AMD EPYC).", "HSE06 single point, in our DFT code (81 atoms): 26 s on 16 vCPUs (AMD EPYC).", "r²SCAN single points that test a closed shell against spin-polarised states, in our DFT code (271 atoms): 167 s on 16 vCPUs (AMD EPYC).", "r²SCAN and HSE06 single points that test a closed shell against spin-polarised states, in our DFT code, 2 runs (81 atoms): 113 to 217 s each on 16 vCPUs (AMD EPYC)."]}